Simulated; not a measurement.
{"formula": "Zn3Mn2Si4O14", "space_group": "C2/c", "property": "effective masses", "method": {"name": "r²SCAN+U without spin–orbit coupling or phonons, as the bare bands' conductivity masses, averaged over each edge's carriers at 300 K", "program": "The DFT code and BoltzTraP2 26.3.1"}, "notes": ["A carrier's mass is the harmonic mean over directions.", "The distance to the next band is the least at one k-point, among the states within 0.1 eV of the edge.", "A density-of-states mass is that of one band with both spins which would hold as many carriers.", "The moments are held in their order, which a real crystal may have lost at 300 K. Another order, even of nearly the same energy, can halve or double a heavy mass.", "Values are capped at 50 mₑ. A heavier mass is only rough, and the interpolation's noise can make it far too light.", "These masses can depend strongly on the U, and with the same U two codes differed by a quarter in one of our tests. Real carriers in such a crystal may hop as small polarons, which are left out.", "Coordinates of k are in the reciprocal axes of the conventional cell.", "The remaining notes are on the crystal's structure and ground state.", "In our tests on oxides, the gap in r²SCAN with a U missed measured ones by 0.5 eV on average, and was about as often too wide as too narrow.", "r²SCAN+U can choose the wrong magnetic order, or give one to a crystal that really has none."], "caution": "Some of these results are doubtful; see the notes after them.", "structure": {"cell": {"a": 16.433, "b": 7.686, "c": 9.837, "beta": 123}, "sites": [["Zn", "4e", 0, 0.3983, 0.25], ["Zn", "8f", 0.1643, 0.1127, 0.393], ["Mn", "4a", 0, 0, 0], ["Mn", "4e", 0, 0.7907, 0.25], ["Si", "8f", 0.1194, 0.3645, 0.1034], ["Si", "8f", 0.1836, 0.276, 0.703], ["O", "8f", 0.0496, 0.4042, 0.9108], ["O", "8f", 0.0678, 0.2428, 0.1745], ["O", "8f", 0.0745, 0.0401, 0.9109], ["O", "8f", 0.1032, 0.1342, 0.675], ["O", "8f", 0.1507, 0.468, 0.7243], ["O", "8f", 0.2039, 0.297, 0.5609], ["O", "8f", 0.2168, 0.2774, 0.1296]], "relaxed_in": "r²SCAN+U (U = 1.7 eV on Mn)", "starting_structure": "a calculated one from the Alexandria database"}, "values": {"electron_mass_mₑ": 7.9, "electron_masses_by_direction_mₑ": {"at 8° from c": 6.2, "at 8° from the normal to the bc plane": 7.0, "along b": 13}, "electron_density_of_states_mass_mₑ": 3.5, "effective_density_of_conduction_states_at_300_K_per_cm3": 1.7e+20, "conduction_bottom_at": "Γ", "distance_to_the_next_conduction_band_of_its_spin_eV": 0.02, "distance_to_the_conduction_bottom_of_the_other_spin_eV": 0.96, "hole_mass_mₑ": 5.6, "hole_masses_by_direction_mₑ": {"along c": 1.9, "normal to the bc plane": "over 50", "along b": "over 50"}, "hole_density_of_states_mass_mₑ": 7.2, "effective_density_of_valence_states_at_300_K_per_cm3": 4.8e+20, "valence_top_at": "zone-boundary point k = (0.5, 0.5, 0)", "distance_to_the_next_valence_band_of_its_spin_eV": 0.12, "distance_to_the_valence_top_of_the_other_spin_eV": 0.76}, "ground_state": {"method": "r²SCAN+U", "program": "dft", "energy_above_hull_meV_per_atom": 82, "magnetic_order": "ferromagnetic", "kind_of_order_is_decided_in_this_method": false}, "notes_on_the_results": {"notes": ["The valence band comes within 0.02 eV of its top at Γ too.", "Holes, whose edge lies at the zone-boundary point k = (0.5, 0.5, 0): 1.88 mₑ along c, 350 normal to the bc plane and 740 along b, with a harmonic mean of 5.58. Their band comes within 0.02 eV of that edge at Γ, where the gap counts as direct. Their density-of-states mass, that of one band with both spins which would hold as many carriers as all their valleys do, is 7.18 mₑ. At the edge's own wavevector, the next band of its spin lies 0.25 eV lower. Among the states within 0.1 eV of the edge, that vertical distance falls to about 0.12 eV. The other spin's edge lies about 0.76 eV lower.", "The gap of these bands, 1.98 eV, is well under HSE06's, 3.53, but HSE06 can overstate the gaps of such compounds, so either may be the nearer.", "The remaining notes are on the crystal's structure and ground state.", "The magnetic order is undecided, since the lowest states are too close to rank with confidence."], "on_the_method": {"known_error": "We have no test on magnets or on bands as narrow as its electrons' and holes', whose masses depend strongly on the functional and the U, and whose real carriers often hop as small polarons."}}, "run_times": {"this_property": ["r²SCAN+U single point with band energies, 7 runs (46 atoms, 128 k-points, spin-polarised): from 1.7 min (bands at 264 k-points) to 3.1 min (bands at 160 k-points) on 16 vCPUs, summing to 16 min.", "BoltzTraP2, band interpolation and Boltzmann transport (46 atoms, 9 bands, 525 irreducible k-points): 6 s on 4 vCPUs (AMD EPYC).", "Together these used 4.4 vCPU-hours."]}}